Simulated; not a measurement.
{"formula": "V6Rh5Ir", "space_group": "C2/m", "property": "magnetic ground state among collinear orders", "method": {"name": "r²SCAN", "program": "dft", "known_error": "On metals of V to Ni other than oxides and halides in our tests, it told rightly whether a magnet has a net moment or is an antiferromagnet in 82 of 96, made strong magnets' net moments 14% too large on average, and gave moments to 13 of 22 that have no magnetic order. Its competing phases and elements may have used any of our builds. Put on one zero, their energies agreed within 0.13 meV per atom in nine of ten, but about one magnetic run in fifty ended in another state."}, "notes": ["The moments are spins alone, and a site's is that within a sphere whose radius is about 0.4 of its atom's shortest bond.", "A label such as V3 counts that element's sites, in the structure's order.", "The values with spin–orbit coupling rest on a further run, with no atom moved and the spins started along c. All the others leave it out.", "Moments that are too large can reverse the polarisation's sign, as they do in iron.", "In our tests r²SCAN made most magnetic metals' net moments too large, a few by over half. A weak moment can be several times too large, and even a large one may not be real."], "caution": "Some of these results are doubtful; see the notes after them.", "structure": {"cell": {"a": 13.508, "b": 3.979, "c": 7.103, "beta": 121.43}, "sites": [["V", "4i", 0.1505, 0, 0.9013], ["V", "4i", 0.1792, 0, 0.4304], ["V", "4i", 0.4726, 0, 0.7218], ["Rh", "2a", 0, 0, 0], ["Rh", "4i", 0.3329, 0, 0.3015], ["Rh", "4i", 0.3338, 0, 0.8654], ["Ir", "2c", 0, 0, 0.5]], "relaxed_in": "r²SCAN", "starting_structure": "a calculated one from the Alexandria database"}, "values": {"magnetic_order": "ferrimagnetic", "kind_of_order_is_decided_in_this_method": false, "net_moment_μB_per_formula_unit": 1.63, "magnetisation_T": 0.12, "site_moments_μB": {"V3": 0.97, "V1": 0.23, "V2": -0.44, "Rh3": -0.03}, "spin_polarisation_at_fermi_level_percent": -2, "with_spin_orbit": {"sizes_of_spin_moments_μB": {"V": {"from": 0.24, "to": 0.95}}, "net_spin_moment_μB_per_formula_unit": 1.63}, "without_it_on_the_same_k_points": {"sizes_of_spin_moments_μB": {"V": {"from": 0.24, "to": 0.96}}, "net_spin_moment_μB_per_formula_unit": 1.63}, "list_of_orders": [{"order": "spins opposed in half of the V–V pairs at 2.72 Å, half at 2.74 Å and all at 3.62 Å (0.8 to 1.1 μB on V)", "energy_meV_per_magnetic_atom": -15.0}, {"order": "spins opposed in half of the V–V pairs at 2.72 Å, half at 2.74 Å and half at 3.62 Å (0.8 μB on V)", "energy_meV_per_magnetic_atom": -12.6}, {"order": "spins opposed in none of the V–V pairs at 2.72 Å, all at 2.74 Å and all at 3.62 Å (0.6 to 1.0 μB on V)", "energy_meV_per_magnetic_atom": -0.6}, {"order": "spins opposed in none of the V–V pairs at 2.72 Å, all at 2.74 Å and none at 3.62 Å (0.7 μB on V)", "energy_meV_per_magnetic_atom": 0}, {"order": "spins opposed in all of the V–V pairs at 2.72 Å, none at 2.74 Å and all at 3.62 Å (0.8 μB on V)", "energy_meV_per_magnetic_atom": 1.2}, {"order": "the ground state's order (spins opposed in none of the V–V pairs at 2.72 Å, half at 2.74 Å and 2/3 at 3.62 Å)", "energy_meV_per_magnetic_atom": 10.9}]}, "ground_state": {"method": "r²SCAN", "program": "dft", "energy_above_hull_meV_per_atom": 26}, "notes_on_the_results": {"notes": ["By their coarse meshes of k-points, the list's energies can be several meV off.", "The polarisation is averaged over about 0.1 eV, and is negative since it favours the minority spin.", "The crystal's relaxation began in space group Immm with 12 atoms in the primitive cell, and didn't keep that symmetry.", "The magnetic order is undecided, since the lowest states are too close to rank with confidence. One of them has a net moment of 1.2 μB per formula unit, and the values are for another.", "This is the lowest state found from 27 collinear starts. The list's distances and energies, per magnetic atom, are from rougher runs with fewer k-points, on the structure relaxed from parallel spins. With the two compared states relaxed and with the full k-points, this state lies 84 meV per magnetic atom below the state that parallel spins led to. The order that is lowest in the list ends 68 meV per magnetic atom above this one. Some spins of a parallel start turned over by themselves, so there is no relaxed parallel state to compare with. The list leaves out further states, from −6.6 up. The atoms that count as magnetic here are 1/3 of the V.", "This order ends lower than in the list, after a relaxation that strains the crystal by up to 2.7% and shifts atoms by up to 0.32 Å."]}}